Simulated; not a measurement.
{"formula": "Mg2Rh3Te", "space_group": "P-3m1", "property": "surface energy and work function", "of": {"face": "(1 1 -2 0)", "termination": "Mg2Rh3Te, with Mg2Rh3Te at 2.23 Å beneath it as cut"}, "method": {"name": "r²SCAN on a slab", "program": "dft", "known_error": "In our r²SCAN tests, work functions were 0.2 eV too low on average and up to 0.7 (37 faces of 16 crystals), and five elements' mean surface energies within 21% of measurement; compounds' are untested."}, "notes": ["The surface stress is rough: in our test on one face of a metal, it went from 0.8 to 1.9 N/m with the mesh and the thickness.", "The moments are sizes, for each element's outermost atoms, however deep those lie. Each is within a sphere whose radius is about 0.4 of its atom's shortest bond, so a change in that bond at the face changes the value by that alone.", "The cut breaks 19.1 Mg–Rh (2.70 to 2.79 Å), 14.3 Rh–Rh (3.07 to 3.18 Å), 9.6 Mg–Te (3.21 Å), 9.6 Rh–Te (2.71 Å) and 4.8 Mg–Mg (3.03 Å) bonds per nm², for the two new faces together.", "The slab is bare and stoichiometric. A learned potential (PET-OMat) chose its cut and starting positions, from which r²SCAN relaxed it. A reconstruction may have been missed, and no other thickness was tried.", "The values leave out spin–orbit coupling.", "The remaining notes are on the crystal's structure and ground state.", "The magnetic orders were compared without spin–orbit coupling, which is strong on Rh, and can change which is lowest."], "caution": "Some of these results are doubtful; see the notes after them.", "structure": {"cell": {"a": 4.464, "c": 5.409}, "sites": [["Mg", "2d", "1/3", "2/3", 0.1478], ["Rh", "1a", 0, 0, 0], ["Rh", "2d", "1/3", "2/3", 0.6549], ["Te", "1b", 0, 0, 0.5]], "relaxed_in": "r²SCAN", "starting_structure": "a calculated one from the Open Quantum Materials Database", "slab": {"atoms": 30, "thickness_A": 11.2, "surface_cell": {"a": 5.41, "b": 7.73, "gamma": 90.0}}}, "values": {"surface_energy_J_per_m2": 0.9, "work_function_eV": 4.27, "tensile_surface_stress_averaged_over_directions_N_per_m": 2.8, "outer_atoms_move_out_from_slab_middle_A": {"Mg": 0.11, "Rh": -0.23, "Te": 0.19}, "moment_within_spheres_of_topmost_atoms_μB": {"Rh": 0.0}, "their_moment_within_spheres_in_the_crystal_μB": {"Rh": 0.32}}, "ground_state": {"method": "r²SCAN", "program": "dft", "energy_above_hull_meV_per_atom": 81, "magnetic_order": "ferromagnetic"}, "notes_on_the_results": {"notes": ["The slab loses the crystal's weak moments, of up to 0.33 μB, so its energy is counted from the crystal without them. A run can lose moments even where they would lower its energy, so a slab with moments may be lower.", "The remaining notes are on the crystal's structure and ground state.", "DFT often gives a metal weak moments that the real one lacks, so this one's may not be real."]}, "run_times": {"this_property": ["The learned potential PET-OMat, first guess at the structure, which DFT may not use (6 atoms): 8 s on 4 vCPUs (AMD EPYC).", "The learned potential PET-OMat, screening and relaxations of candidate slabs, 3 runs (at most 96 atoms): from 27 s (1 face) to 2.5 min (14 faces) on 16 vCPUs, summing to 3.4 min.", "r²SCAN relaxation in a fixed cell, 10 runs (spin-polarised, cell with vacuum): from 15 s (12 atoms, 81 k-points, 4 steps) to 3.6 min (36 atoms, 35 k-points, 6 steps) on 16 vCPUs (AMD EPYC), summing to 12 min.", "r²SCAN single point, 11 runs: from 10 s (6 atoms, 2,028 k-points, spin-polarised) to 2.1 min (12 atoms, 1,190 k-points, spin-polarised) on 16 vCPUs, summing to 9.3 min.", "r²SCAN single point, 3 runs (6 atoms): from 16 s (2,028 k-points) to 1.8 min (2,210 k-points) on 4 vCPUs, summing to 3.6 min.", "Together these used 6.9 vCPU-hours.", "These runs were for 5 cuts of its faces together."]}}